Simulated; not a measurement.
{"material": "amorphous Fe₇₂B₁₆Zr₁₂", "nominal_atomic_percent": {"B": 16.0, "Fe": 72.0, "Zr": 12.0}, "how_its_cells_were_made": "The learned potential PET-OMat-S 1.0 cooled 4 melts of about 100 atoms (starting temperature 3100 to 3500 K) at 85 to 97 K/ps, with its pressure corrected to DFT's, to 45% of their starting temperature, and then to 300 K in a few ps. VASP, in r²SCAN at one k-point, with collinear spin from a ferromagnetic start, then relaxed each glass's atoms and volume at 0 K. So fast a quench leaves more disorder than a real glass has, and the composition may really crystallise or unmix.", "cell": "Number 4 of 4. One cell's values scatter about the glass's.", "atoms_in_the_cell": {"B": 16, "Fe": 72, "Zr": 12}, "structure": {"method": "A learned potential's quench, relaxed in r²SCAN by VASP.", "cubic_cell_side_angstrom": 10.669, "positions_angstrom": {"B": [[6.21, 2.27, 7.26], [4.79, 10.06, 5.33], [4.86, 1.48, 7.98], [1.95, 5.35, 5.41], [5.2, 5.16, 1.3], [2.8, 8.78, 9.11], [0.48, 1.2, 0.43], [8.86, 5.72, 3.9], [2.93, 5.83, 6.72], [5.86, 9.23, 8.37], [7.34, 1.9, 3.11], [2.02, 0.46, 3.18], [0.58, 10.12, 0.15], [2.19, 9.24, 0.18], [7.93, 8.8, 3.52], [7.5, 7.06, 10.47]], "Fe": [[8.97, 2.39, 1.72], [2.41, 4.43, 9.08], [0.62, 0.67, 4.61], [4.03, 5.95, 4.87], [2.37, 6.83, 8.38], [6.98, 4.17, 7.92], [10.22, 7.21, 7.56], [4.2, 5.62, 10.1], [9.66, 7.53, 3.14], [5.72, 7.15, 0.76], [0.09, 6.11, 4.87], [2.46, 7.16, 0.27], [0.15, 3.78, 0.62], [6.25, 0.04, 6.76], [2.09, 4.52, 3.52], [3.75, 10.49, 7.67], [1.82, 0.25, 9.29], [2.8, 2.03, 4.43], [9.15, 5.28, 8.9], [9.57, 1.11, 6.45], [3.77, 6.49, 2.3], [5.39, 2.33, 3.72], [2.6, 4.62, 1.1], [6.39, 2.59, 9.75], [9.15, 7.98, 9.68], [8.55, 7.35, 5.34], [4.04, 0.03, 3.34], [2.03, 7.41, 5.6], [6.3, 0.15, 4.11], [5.75, 3.9, 5.65], [3.41, 2.29, 2.12], [0.78, 8.5, 9.48], [2.77, 2.24, 7.78], [2.06, 2.51, 10.58], [7.32, 1.99, 5.53], [6.56, 5.07, 10.2], [4.76, 5.64, 7.62], [6.22, 0.39, 9.1], [3.35, 3.86, 6.01], [8.18, 8.4, 1.41], [6.07, 8.97, 2.5], [2.67, 10.03, 5.26], [6.66, 3.53, 1.64], [0.5, 5.98, 10.0], [7.89, 0.07, 2.3], [0.86, 6.0, 1.96], [4.7, 3.5, 8.24], [9.33, 1.96, 4.05], [2.4, 0.32, 1.18], [4.38, 8.35, 4.06], [1.73, 9.04, 7.36], [4.57, 1.5, 5.87], [1.29, 0.69, 6.86], [4.01, 1.49, 9.84], [4.23, 9.87, 10.0], [8.09, 1.74, 8.13], [4.52, 3.45, 0.33], [10.16, 4.23, 3.27], [8.53, 3.35, 10.21], [6.76, 9.03, 10.22], [4.68, 7.71, 9.33], [7.67, 3.92, 3.75], [4.49, 4.32, 3.08], [6.27, 6.2, 5.75], [8.14, 9.56, 7.61], [0.9, 2.3, 2.49], [8.45, 10.39, 4.86], [4.03, 8.88, 1.4], [6.63, 8.69, 5.31], [0.87, 5.25, 7.28], [10.31, 10.22, 8.26], [0.01, 8.08, 0.94]], "Zr": [[5.71, 0.8, 1.2], [1.87, 8.51, 3.0], [4.35, 8.09, 6.75], [10.5, 9.04, 5.56], [10.29, 10.4, 2.4], [6.56, 6.46, 3.25], [7.18, 7.06, 8.01], [8.79, 0.25, 10.35], [0.05, 2.63, 8.68], [8.8, 4.61, 6.15], [8.84, 5.59, 1.22], [0.72, 3.15, 5.52]]}}, "density": {"method": "The volume that VASP's r²SCAN gave after the learned potential's quench.", "known_error": "Against 31 measured amorphous metals it was 3% high on average, and its root-mean-square error in a change was 9%.", "g_per_cm3": 7.23}}